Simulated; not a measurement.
{"formula": "C12H8CoN2O6", "space_group": "C2/c", "property": "relaxed structure and formation energy", "method": {"name": "r²SCAN+rVV10", "program": "dft", "known_error": "On molecular and organic crystals with hydrogen in our tests, none with a Hubbard U, it put 14 formation energies 0.1 eV per atom below their measured enthalpies, and made volumes 5% too small, on average. Its competing phases and elements may have used any of our builds. Put on one zero, their energies agreed within 0.13 meV per atom in nine of ten, but about one magnetic run in fifty ended in another state."}, "notes": ["The hull is built from a list of measured and predicted phases of these elements, in the same method. Most of those were relaxed by a learned potential and then loosely by DFT, which in a few left the potential's cell as it was.", "In our tests the cohesive energies of 22 transition metals missed by 0.4 eV per atom on average, and a compound carries its elements' errors in proportion.", "The formation energy leaves out zero-point energy, which matters with so much hydrogen.", "An organic compound can lie far above the hull and still keep, since its bonds change only over high barriers.", "The groups are judged by their atoms' distances, and leave out bonds to metals.", "A label such as H1 counts that element's sites, in the structure's order.", "The formation energy is relative to N₂ molecules, H₂ molecules, ferromagnetic fcc Co (lower in r²SCAN+rVV10 than its usual form), graphite and O₂ molecules.", "Our list of phases has no other structure of this formula, so none was compared.", "Its gap is called direct or indirect in the zone of the magnetic cell, which is twice as large as the crystal's primitive cell and folds its bands.", "Without a U, the gap in r²SCAN+rVV10 of a compound with moments on an open d shell can be several times too narrow.", "r²SCAN+rVV10 can choose the wrong magnetic order, or give one to a crystal that really has none."], "values": {"formation_energy_eV_per_atom": -0.324, "energy_above_hull_meV_per_atom": 314, "cohesive_energy_eV_per_atom": 5.25, "band_gap_eV": 1.17, "gap_is_direct": true, "least_direct_gap_eV": 1.17, "density_g_per_cm3": 1.97, "volume_Å3_per_atom": 9.74, "magnetic_order": "antiferromagnetic", "kind_of_order_is_decided_in_this_method": true, "net_moment_μB_per_formula_unit": 0.0, "covalent_groups_of_non_metals_per_formula_unit": {"C10H8N2O2": 1, "C2O4": 1}, "dimensions_of_bonding": 2, "is_polar": false, "nearest_neighbours_Å": {"H–C": 1.08, "C–O": 1.25, "N–O": 1.32, "C–C": 1.37, "Co–O": 2.03}, "neighbours": {"N": "1 O at 1.32 Å and 2 C at 1.35 and 1.36 Å", "H1, H2, H3 and H4": "1 C at 1.08 Å", "Co": "6 O (2 at 2.03 and 4 at 2.09 Å) [CoO₆ octahedron, angles 79 to 100°]", "C1": "2 O at 1.25 and 1.26 Å (126° apart) and 1 C at 1.54 Å", "C2 and C5": "1 H at 1.08 Å, 1 N at 1.35 to 1.36 Å and 1 C at 1.37 Å (N–C–C 121°)", "C3 and C6": "1 H at 1.08 Å and 2 C at 1.37 to 1.40 Å (C–C–C 121°)", "C4": "3 C (2 at 1.40 and 1 at 1.46 Å)", "O1 and O2": "1 C at 1.25 to 1.26 Å and 1 Co at 2.09 Å (C–O–Co 112 to 115°)", "O3": "1 N at 1.32 Å and 1 Co at 2.03 Å (N–O–Co 119°)"}, "lowest_mixture_of_other_formulas": [{"formula": "C", "share_of_atoms": 0.348}, {"formula": "NH4HCO3", "space_group": "Pccn", "share_of_atoms": 0.345, "formation_energy_eV_per_atom": -0.965, "structure_is_from": "the Materials Project"}, {"formula": "NH4CH2O2N", "space_group": "Ibam", "share_of_atoms": 0.19, "formation_energy_eV_per_atom": -0.731, "structure_is_from": "the Materials Project"}, {"formula": "CoCO3", "space_group": "R-3c", "share_of_atoms": 0.069, "formation_energy_eV_per_atom": -1.426, "structure_is_from": "the Materials Project"}, {"formula": "Co3O4", "space_group": "Fd-3m", "share_of_atoms": 0.048, "formation_energy_eV_per_atom": -1.409, "structure_is_from": "the Materials Project"}], "energy_above_that_mixture_meV_per_atom": 314}, "structure": {"cell": {"a": 13.872, "b": 5.447, "c": 15.014, "beta": 95.16}, "sites": [["N", "8f", 0.1619, 0.2509, 0.3695], ["H", "8f", 0.0691, 0.3268, 0.4655], ["H", "8f", 0.1245, 0.0231, 0.0614], ["H", "8f", 0.1752, 0.305, 0.1351], ["H", "8f", 0.2413, 0.3417, 0.7222], ["Co", "4e", 0, 0.4241, 0.25], ["C", "8f", 0.0273, 0.0802, 0.7075], ["C", "8f", 0.1246, 0.2013, 0.4479], ["C", "8f", 0.1574, 0.0054, 0.4994], ["C", "8f", 0.231, 0.147, 0.9724], ["C", "8f", 0.232, 0.1062, 0.3405], ["C", "8f", 0.2328, 0.4097, 0.1093], ["O", "8f", 0.0473, 0.128, 0.1772], ["O", "8f", 0.0473, 0.2834, 0.6751], ["O", "8f", 0.1308, 0.4434, 0.3223]], "relaxed_in": "r²SCAN+rVV10", "before_relaxation": {"source": "a measured one from the Crystallography Open Database", "space_group": "C2/c", "cell": {"a": 14.133, "b": 5.462, "c": 15.281, "beta": 94.35}, "sites": [["N", "8f", 0.1615, 0.2419, 0.3698], ["H", "8f", 0.0774, 0.2927, 0.4668], ["H", "8f", 0.133, 0.0277, 0.0513], ["H", "8f", 0.1862, 0.3104, 0.1285], ["H", "8f", 0.2443, 0.3708, 0.7126], ["Co", "4e", 0, 0.413, 0.25], ["C", "8f", 0.0282, 0.0901, 0.7079], ["C", "8f", 0.1254, 0.1942, 0.4477], ["C", "8f", 0.1589, 0.0029, 0.4982], ["C", "8f", 0.2311, 0.1477, 0.9721], ["C", "8f", 0.2315, 0.0976, 0.3412], ["C", "8f", 0.2342, 0.4069, 0.1085], ["O", "8f", 0.0475, 0.116, 0.1779], ["O", "8f", 0.048, 0.2928, 0.6766], ["O", "8f", 0.1303, 0.4314, 0.3227]]}}, "measured": ["Measured at an unlisted temperature: a = 14.133 Å, b = 5.462 Å, c = 15.281 Å and β = 94.35° (Manna et al., Dalton transactions, 2007; COD 7005161). The relaxed volume is 3.9% smaller. In the measured cell, the relaxed fractional coordinates put every atom but H within 0.07 Å of its measured place, and every H within 0.23 Å. A measured place of H is often rough, above all where it was found with X-rays, which hardly see H and put it too near the atom that it is bonded to."], "notes_on_the_results": {"notes": ["DFT reaches this structure both by itself and after a learned potential has taken the relaxation's first steps. No distortion of lower symmetry was looked for, except any that an order of spins or orbitals brings, so the crystal may be unstable against one.", "The strongest bonds, judged by their lengths, form layers, and the shortest contact between those is H–O at 2.16 Å. Between atoms other than H it is C–O at 3.15 Å."]}, "run_times": {"relaxation_and_ground_state": ["The learned potential PET-OMat, first guess at the structure, which DFT may not use (58 atoms): 25 s on 4 vCPUs (AMD EPYC).", "r²SCAN+rVV10 single point, 17 runs: from 9 s (58 atoms, 24 k-points, light settings) to 54 s (58 atoms, 96 k-points, spin-polarised) on 16 vCPUs (AMD EPYC), summing to 6.8 min.", "r²SCAN+rVV10 relaxation, 6 runs (spin-polarised): from 27 s (58 atoms, 40 k-points, 2 steps) to 93 s (116 atoms, 48 k-points, 3 steps) on 16 vCPUs (AMD EPYC), summing to 5.6 min.", "r²SCAN+rVV10 single point with band energies, 2 runs (116 atoms, 48 k-points, spin-polarised): 2.8 min (bands at 40 k-points) and 3.1 min (bands at 62 k-points) on 16 vCPUs (AMD EPYC).", "Together these used 4.9 vCPU-hours."]}}